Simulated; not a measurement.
{"formula": "YbRh2", "space_group": "Fd-3m", "property": "surface energy and work function", "of": {"face": "(1 0 0)", "termination": "half a plane of Rh, with Yb at 0.93 Å beneath it as cut"}, "method": {"name": "r²SCAN on a slab", "program": "dft", "known_error": "In our r²SCAN tests on four faces of Fe and Ni, work functions were 0.25 to 1.0 eV too low, and Fe's mean surface energy matched measurement; other magnets' are untested."}, "notes": ["The slab was started in the crystal's magnetic order, and no other was tried at the face.", "Its f electrons can settle in other orbitals than the crystal's, which isn't checked directly. In our tests that moved a metal's surface energy by about 0.1 J/m², and made an oxide's far too high.", "The surface stress is rough: in our test on one face of a metal, it went from 0.8 to 1.9 N/m with the mesh and the thickness.", "The moments are sizes, for each element's outermost atoms, however deep those lie. Each is within a sphere whose radius is about 0.4 of its atom's shortest bond, so a change in that bond at the face changes the value by that alone.", "The cut leaves half of one plane on each side, and a face that ends in a whole plane can have very different values.", "The cut breaks 35.9 Yb–Rh (3.09 Å), 14.4 Rh–Rh (2.64 Å) and 7.2 Yb–Yb (3.23 Å) bonds per nm², for the two new faces together.", "The slab is bare and stoichiometric. A learned potential (PET-OMat) chose its cut and starting positions, from which r²SCAN relaxed it. A reconstruction may have been missed, and no other thickness was tried.", "The values leave out spin–orbit coupling.", "The remaining notes are on the crystal's structure and ground state.", "r²SCAN binds trivalent Yb too weakly, by about 0.6 eV for each Yb atom beyond its usual error, and divalent YbCl₂ by 0.4, in our tests against measurement. It also puts Yb's filled 4f levels too high, which narrows the gap of a compound of divalent Yb or closes it.", "r²SCAN can give a metal moments that are too large, or that the real one lacks, and can choose the wrong order."], "caution": "Some of these results are doubtful; see the notes after them.", "values": {"surface_energy_J_per_m2": 1.9, "work_function_eV": 3.75, "tensile_surface_stress_averaged_over_directions_N_per_m": 2.0, "outer_atoms_move_out_from_slab_middle_A": {"Rh": -0.17}, "moment_within_spheres_of_topmost_atoms_μB": {"Yb": 0.33}, "their_moment_within_spheres_in_the_crystal_μB": {"Yb": 0.45}}, "structure": {"origin_choice": 2, "cell": {"a": 7.462}, "sites": [["Yb", "8a", 0.125, 0.125, 0.125], ["Rh", "16d", 0.5, 0.5, 0.5]], "relaxed_in": "r²SCAN", "starting_structure": "a measured one from the Crystallography Open Database", "slab": {"atoms": 48, "thickness_A": 14.9, "surface_cell": {"a": 5.28, "b": 10.55, "gamma": 90.0}}}, "ground_state": {"method": "r²SCAN", "program": "dft", "energy_above_hull_meV_per_atom": 0, "magnetic_order": "antiferromagnetic"}, "notes_on_the_results": {"notes": ["Those differ slightly, which adds to the error of any difference between the runs, and can by itself fail a check.", "Another cut of this face, which the learned potential puts about as low or lower, wasn't calculated to the end or failed a check."]}, "run_times": {"this_property": ["The learned potential PET-OMat, first guess at the structure, which DFT may not use (12 atoms): 10 s on 4 vCPUs (AMD EPYC).", "The learned potential PET-OMat, screening and relaxations of candidate slabs, 3 runs (at most 96 atoms): from 48 s (1 face) to 2.4 min (7 faces) on 16 vCPUs (AMD EPYC), summing to 4.3 min.", "r²SCAN relaxation in a fixed cell, 4 runs (spin-polarised, cell with vacuum): from 4.5 min (48 atoms, 28 k-points, 5 steps) to 17 min (60 atoms, 16 k-points, 6 steps) on 16 vCPUs (AMD EPYC), summing to 45 min.", "r²SCAN single point, 9 runs (spin-polarised): from 51 s (12 atoms, 1,089 k-points) to 46 min (60 atoms, 36 k-points, cell with vacuum) on 16 vCPUs (AMD EPYC), summing to 90 min.", "r²SCAN relaxation in a fixed cell, with its SCF unconverged, 4 runs (spin-polarised, cell with vacuum): from 14 min (24 atoms, 49 k-points) to 79 min (48 atoms, 25 k-points) on 16 vCPUs (AMD EPYC), summing to 3.8 h.", "r²SCAN relaxation in a fixed cell, unfinished, 2 runs (36 atoms, 28 k-points, spin-polarised, cell with vacuum): 5.0 h each on 32 vCPUs (AMD EPYC).", "r²SCAN relaxation in a fixed cell, 2 runs (spin-polarised, cell with vacuum): 61 min (24 atoms, 49 k-points, 4 steps) and 3.3 h (48 atoms, 25 k-points, 5 steps) on 32 vCPUs (AMD EPYC).", "r²SCAN single point, with its SCF unconverged (24 atoms, 121 k-points, spin-polarised, cell with vacuum): 55 min on 16 vCPUs (AMD EPYC).", "r²SCAN single point (24 atoms, 121 k-points, spin-polarised, cell with vacuum): 87 min on 32 vCPUs (Intel Xeon).", "r²SCAN single point (24 atoms, 576 k-points, spin-polarised): 6.9 min on 16 vCPUs (AMD EPYC).", "Together these used 618 vCPU-hours.", "These runs were for 8 cuts of its faces together."]}}